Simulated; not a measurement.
{"material": "amorphous Si₀.₅Sn₀.₅O₁.₇₁N₀.₁₉ on GaN", "family": "amorphous insulators on GaN and silicon carbide", "design": {"channel": "GaN", "host": "Sn", "guest": "Si", "share": 0.5, "nitrogen": 0.1}, "what": "one periodic stack of amorphous Si₀.₅Sn₀.₅O₁.₇₁N₀.₁₉ and GaN(0001), with two interfaces", "formula": "Ga120Sn20H18N128O77Si20", "method": "Quenched from the melt with the learned potential PET-MAD, and partly relaxed in r²SCAN with the channel's inner planes held. The barriers use this stack's line-up, HSE06 edges for the channel, and dielectric-dependent PBE0 edges for the vibrating glass. The channel is two mirrored halves, whose backs are capped with hydrogen and face each other across a gap.", "check_against_measurements": {"summary": "Barriers for holes were compared with 18 photoemission values from three groups, mostly of simple oxides on GaN. A change of insulator within one group's values was 0.63 eV off, against 1.03 eV for predicting no change, but among the metal oxides alone it was hardly better than predicting no change. Barriers for electrons failed the same check (1.6 eV off, no better than no change), and oxynitrides, the interface's own dipole and the other properties are unchecked.", "properties": {"barrier for holes": {"bar": "missed, with an error in a change of 0.63 eV, where 0.5 was allowed and predicting no change gives 1.03", "least_change_taken_as_resolved": "0.65 eV"}}, "failed": {"barrier for electrons": "an error in a change of 1.63 eV, against a bar of 0.50 and 1.60 for predicting no change"}}, "known_limit": "Against 12 measured cases on GaN and SiC, ten of this method's conduction edges were within about 0.8 eV, as often high as low. MgO's was about 3 eV too low, and that of an oxide of Al and Ti 1.5 eV too high. So a change in the barrier for electrons between insulators was no better than predicting none.", "caveats": ["By our own rule, a cell is partly crystallised if its cations' strongest Bragg peak is over half a perfect crystal's. Glassy ones have 0.15 to 0.4 of it, and some lie between.", "The hybrid's gaps of these glasses can miss those of real films by about 2 eV either way. Silica's is 9.9 eV against a measured 8.9 (Afanas'ev and Stesmans, 2000), and MgO's barriers on GaN are 2.3 eV for holes and 0.1 for electrons, against a measured 1.2 and 2.8 (Supardan and colleagues, 2019)."], "against_photoemission": "This very pair wasn't compared. In the check's SiO₂ on GaN, the barrier for holes is within 0.1 eV of the median of 2 series of measurements (whose values span 1.2 eV). Nitrogen moves the valence edge, and this design may miss by another amount.", "quench_ps": 14.1, "partly_crystallised": false, "strongest_bragg_peak_of_the_cations": 0.26, "barriers_ev": {"electrons": 1.341, "holes": 0.258}, "r2scan_gap_at_one_k_point_ev": 0.809, "largest_force_left_ev_angstrom": 0.113, "structure_from_learned_potential": {"lattice_angstrom": [[9.567, 5.524, 0.0], [-9.567, 5.524, 0.0], [0.0, 0.0, 48.451]], "sites_fractional": [["Ga", 0.9975, 0.4989, 0.5799], ["Ga", 0.1658, 0.8372, 0.5798], ["Ga", 0.9996, 0.0034, 0.5793], ["Ga", 0.1627, 0.3378, 0.5809], ["Ga", 0.3279, 0.6599, 0.5818], ["Ga", 0.3307, 0.1687, 0.5786], ["Ga", 0.502, 0.5014, 0.5814], ["Ga", 0.6631, 0.8294, 0.5777], ["Ga", 0.4999, 0.0007, 0.5782], ["Ga", 0.6658, 0.3342, 0.5761], ["Ga", 0.8333, 0.6671, 0.5774], ["Ga", 0.8281, 0.1632, 0.5778], ["N", 0.165, 0.6689, 0.567], ["N", 0.3329, 0.0014, 0.5663], ["N", 0.1652, 0.1704, 0.5664], ["N", 0.3338, 0.4981, 0.5669], ["N", 0.4925, 0.8299, 0.5666], ["N", 0.4966, 0.333, 0.5655], ["N", 0.666, 0.6644, 0.5652], ["N", 0.8319, 0.9976, 0.5653], ["N", 0.6648, 0.1653, 0.5648], ["N", 0.8344, 0.5005, 0.565], ["N", 0.9998, 0.8375, 0.5661], ["N", 0.9936, 0.3327, 0.5652], ["Ga", 0.1669, 0.667, 0.5264], ["Ga", 0.3332, 0.0, 0.5257], ["Ga", 0.1665, 0.1679, 0.5259], ["Ga", 0.3336, 0.4996, 0.5265], ["Ga", 0.4979, 0.832, 0.5259], ["Ga", 0.4989, 0.3339, 0.5255], ["Ga", 0.6659, 0.6655, 0.5254], ["Ga", 0.8335, 0.9995, 0.5253], ["Ga", 0.6668, 0.1663, 0.5248], ["Ga", 0.8346, 0.5002, 0.5251], ["Ga", 0.0002, 0.8343, 0.5256], ["Ga", 0.9996, 0.3337, 0.5255], ["N", 0.0, 0.5, 0.5123], ["N", 0.1667, 0.8333, 0.5123], ["N", 0.0, 0.0, 0.5123], ["N", 0.1667, 0.3333, 0.5123], ["N", 0.3333, 0.6667, 0.5123], ["N", 0.3333, 0.1667, 0.5123], ["N", 0.5, 0.5, 0.5123], ["N", 0.6667, 0.8333, 0.5123], ["N", 0.5, 0.0, 0.5123], ["N", 0.6667, 0.3333, 0.5123], ["N", 0.8333, 0.6667, 0.5123], ["N", 0.8333, 0.1667, 0.5123], ["Ga", 0.0, 0.5, 0.4719], ["Ga", 0.1667, 0.8333, 0.4719], ["Ga", 0.0, 0.0, 0.4719], ["Ga", 0.1667, 0.3333, 0.4719], ["Ga", 0.3333, 0.6667, 0.4719], ["Ga", 0.3333, 0.1667, 0.4719], ["Ga", 0.5, 0.5, 0.4719], ["Ga", 0.6667, 0.8333, 0.4719], ["Ga", 0.5, 0.0, 0.4719], ["Ga", 0.6667, 0.3333, 0.4719], ["Ga", 0.8333, 0.6667, 0.4719], ["Ga", 0.8333, 0.1667, 0.4719], ["N", 0.1667, 0.6667, 0.4587], ["N", 0.3333, 1.0, 0.4587], ["N", 0.1667, 0.1667, 0.4587], ["N", 0.3333, 0.5, 0.4587], ["N", 0.5, 0.8333, 0.4587], ["N", 0.5, 0.3333, 0.4587], ["N", 0.6667, 0.6667, 0.4587], ["N", 0.8333, 1.0, 0.4587], ["N", 0.6667, 0.1667, 0.4587], ["N", 0.8333, 0.5, 0.4587], ["N", 0.0, 0.8333, 0.4587], ["N", 1.0, 0.3333, 0.4587], ["Ga", 0.1667, 0.6667, 0.4183], ["Ga", 0.3333, 1.0, 0.4183], ["Ga", 0.1667, 0.1667, 0.4183], ["Ga", 0.3333, 0.5, 0.4183], ["Ga", 0.5, 0.8333, 0.4183], ["Ga", 0.5, 0.3333, 0.4183], ["Ga", 0.6667, 0.6667, 0.4183], ["Ga", 0.8333, 1.0, 0.4183], ["Ga", 0.6667, 0.1667, 0.4183], ["Ga", 0.8333, 0.5, 0.4183], ["Ga", 0.0, 0.8333, 0.4183], ["Ga", 1.0, 0.3333, 0.4183], ["N", 0.0, 0.5, 0.4051], ["N", 0.1667, 0.8333, 0.4051], ["N", 0.0, 0.0, 0.4051], ["N", 0.1667, 0.3333, 0.4051], ["N", 0.3333, 0.6667, 0.4051], ["N", 0.3333, 0.1667, 0.4051], ["N", 0.5, 0.5, 0.4051], ["N", 0.6667, 0.8333, 0.4051], ["N", 0.5, 0.0, 0.4051], ["N", 0.6667, 0.3333, 0.4051], ["N", 0.8333, 0.6667, 0.4051], ["N", 0.8333, 0.1667, 0.4051], ["Ga", 0.0, 0.5, 0.3647], ["Ga", 0.1667, 0.8333, 0.3647], ["Ga", 0.0, 0.0, 0.3647], ["Ga", 0.1667, 0.3333, 0.3647], ["Ga", 0.3333, 0.6667, 0.3647], ["Ga", 0.3333, 0.1667, 0.3647], ["Ga", 0.5, 0.5, 0.3647], ["Ga", 0.6667, 0.8333, 0.3647], ["Ga", 0.5, 0.0, 0.3647], ["Ga", 0.6667, 0.3333, 0.3647], ["Ga", 0.8333, 0.6667, 0.3647], ["Ga", 0.8333, 0.1667, 0.3647], ["N", 0.1667, 0.6667, 0.3515], ["N", 0.3333, 1.0, 0.3515], ["N", 0.1667, 0.1667, 0.3515], ["N", 0.3333, 0.5, 0.3515], ["N", 0.5, 0.8333, 0.3515], ["N", 0.5, 0.3333, 0.3515], ["N", 0.6667, 0.6667, 0.3515], ["N", 0.8333, 1.0, 0.3515], ["N", 0.6667, 0.1667, 0.3515], ["N", 0.8333, 0.5, 0.3515], ["N", 0.0, 0.8333, 0.3515], ["N", 1.0, 0.3333, 0.3515], ["H", 0.3333, 1.0, 0.3304], ["H", 0.1667, 0.1667, 0.3304], ["H", 0.3333, 0.5, 0.3304], ["H", 0.5, 0.8333, 0.3304], ["H", 0.6667, 0.6667, 0.3304], ["H", 0.6667, 0.1667, 0.3304], ["H", 0.8333, 0.5, 0.3304], ["H", 0.0, 0.8333, 0.3304], ["H", 1.0, 0.3333, 0.3304], ["Ga", 0.0014, 0.5057, 0.0023], ["Ga", 0.1744, 0.8493, 0.999], ["Ga", 0.0042, 0.0069, 0.0016], ["Ga", 0.1699, 0.3374, 0.0028], ["Ga", 0.3324, 0.663, 0.9993], ["Ga", 0.3402, 0.1683, 0.0061], ["Ga", 0.4991, 0.4971, 0.0001], ["Ga", 0.6763, 0.8413, 0.9979], ["Ga", 0.5065, 0.9985, 0.9976], ["Ga", 0.6713, 0.341, 0.0004], ["Ga", 0.8369, 0.6683, 0.9992], ["Ga", 0.8408, 0.1823, 0.9981], ["N", 0.1727, 0.6776, 0.0115], ["N", 0.3455, 0.004, 0.0144], ["N", 0.1729, 0.1702, 0.0143], ["N", 0.3365, 0.5042, 0.0141], ["N", 0.5027, 0.8283, 0.0122], ["N", 0.5024, 0.3357, 0.015], ["N", 0.6684, 0.6693, 0.0114], ["N", 0.8386, 0.0123, 0.0125], ["N", 0.6696, 0.1697, 0.0118], ["N", 0.8356, 0.5064, 0.0148], ["N", 0.0024, 0.8371, 0.0129], ["N", 0.0023, 0.3383, 0.0145], ["Ga", 0.1682, 0.6686, 0.053], ["Ga", 0.3354, 0.999, 0.0544], ["Ga", 0.1667, 0.1669, 0.0547], ["Ga", 0.3345, 0.5015, 0.054], ["Ga", 0.5005, 0.8323, 0.0528], ["Ga", 0.5016, 0.3348, 0.0548], ["Ga", 0.6672, 0.6676, 0.0526], ["Ga", 0.8333, 0.002, 0.0532], ["Ga", 0.6669, 0.1666, 0.0526], ["Ga", 0.8332, 0.501, 0.0542], ["Ga", 0.0, 0.8328, 0.0534], ["Ga", 0.9988, 0.3329, 0.0542], ["N", 0.0, 0.5, 0.0668], ["N", 0.1667, 0.8333, 0.0668], ["N", 0.0, 0.0, 0.0668], ["N", 0.1667, 0.3333, 0.0668], ["N", 0.3333, 0.6667, 0.0668], ["N", 0.3333, 0.1667, 0.0668], ["N", 0.5, 0.5, 0.0668], ["N", 0.6667, 0.8333, 0.0668], ["N", 0.5, 0.0, 0.0668], ["N", 0.6667, 0.3333, 0.0668], ["N", 0.8333, 0.6667, 0.0668], ["N", 0.8333, 0.1667, 0.0668], ["Ga", 0.0, 0.5, 0.1072], ["Ga", 0.1667, 0.8333, 0.1072], ["Ga", 0.0, 0.0, 0.1072], ["Ga", 0.1667, 0.3333, 0.1072], ["Ga", 0.3333, 0.6667, 0.1072], ["Ga", 0.3333, 0.1667, 0.1072], ["Ga", 0.5, 0.5, 0.1072], ["Ga", 0.6667, 0.8333, 0.1072], ["Ga", 0.5, 0.0, 0.1072], ["Ga", 0.6667, 0.3333, 0.1072], ["Ga", 0.8333, 0.6667, 0.1072], ["Ga", 0.8333, 0.1667, 0.1072], ["N", 0.1667, 0.6667, 0.1204], ["N", 0.3333, 1.0, 0.1204], ["N", 0.1667, 0.1667, 0.1204], ["N", 0.3333, 0.5, 0.1204], ["N", 0.5, 0.8333, 0.1204], ["N", 0.5, 0.3333, 0.1204], ["N", 0.6667, 0.6667, 0.1204], ["N", 0.8333, 1.0, 0.1204], ["N", 0.6667, 0.1667, 0.1204], ["N", 0.8333, 0.5, 0.1204], ["N", 0.0, 0.8333, 0.1204], ["N", 1.0, 0.3333, 0.1204], ["Ga", 0.1667, 0.6667, 0.1608], ["Ga", 0.3333, 1.0, 0.1608], ["Ga", 0.1667, 0.1667, 0.1608], ["Ga", 0.3333, 0.5, 0.1608], ["Ga", 0.5, 0.8333, 0.1608], ["Ga", 0.5, 0.3333, 0.1608], ["Ga", 0.6667, 0.6667, 0.1608], ["Ga", 0.8333, 1.0, 0.1608], ["Ga", 0.6667, 0.1667, 0.1608], ["Ga", 0.8333, 0.5, 0.1608], ["Ga", 0.0, 0.8333, 0.1608], ["Ga", 1.0, 0.3333, 0.1608], ["N", 0.0, 0.5, 0.174], ["N", 0.1667, 0.8333, 0.174], ["N", 0.0, 0.0, 0.174], ["N", 0.1667, 0.3333, 0.174], ["N", 0.3333, 0.6667, 0.174], ["N", 0.3333, 0.1667, 0.174], ["N", 0.5, 0.5, 0.174], ["N", 0.6667, 0.8333, 0.174], ["N", 0.5, 0.0, 0.174], ["N", 0.6667, 0.3333, 0.174], ["N", 0.8333, 0.6667, 0.174], ["N", 0.8333, 0.1667, 0.174], ["Ga", 0.0, 0.5, 0.2144], ["Ga", 0.1667, 0.8333, 0.2144], ["Ga", 0.0, 0.0, 0.2144], ["Ga", 0.1667, 0.3333, 0.2144], ["Ga", 0.3333, 0.6667, 0.2144], ["Ga", 0.3333, 0.1667, 0.2144], ["Ga", 0.5, 0.5, 0.2144], ["Ga", 0.6667, 0.8333, 0.2144], ["Ga", 0.5, 0.0, 0.2144], ["Ga", 0.6667, 0.3333, 0.2144], ["Ga", 0.8333, 0.6667, 0.2144], ["Ga", 0.8333, 0.1667, 0.2144], ["N", 0.1667, 0.6667, 0.2276], ["N", 0.3333, 1.0, 0.2276], ["N", 0.1667, 0.1667, 0.2276], ["N", 0.3333, 0.5, 0.2276], ["N", 0.5, 0.8333, 0.2276], ["N", 0.5, 0.3333, 0.2276], ["N", 0.6667, 0.6667, 0.2276], ["N", 0.8333, 1.0, 0.2276], ["N", 0.6667, 0.1667, 0.2276], ["N", 0.8333, 0.5, 0.2276], ["N", 0.0, 0.8333, 0.2276], ["N", 1.0, 0.3333, 0.2276], ["H", 0.3333, 1.0, 0.2487], ["H", 0.1667, 0.1667, 0.2487], ["H", 0.3333, 0.5, 0.2487], ["H", 0.5, 0.8333, 0.2487], ["H", 0.6667, 0.6667, 0.2487], ["H", 0.6667, 0.1667, 0.2487], ["H", 0.8333, 0.5, 0.2487], ["H", 0.0, 0.8333, 0.2487], ["H", 1.0, 0.3333, 0.2487], ["O", 0.0457, 0.8506, 0.6674], ["O", 0.5566, 0.8233, 0.718], ["N", 0.409, 0.732, 0.8188], ["O", 0.0358, 0.0218, 0.9639], ["O", 0.935, 0.5445, 0.7719], ["Sn", 0.4174, 0.14, 0.8491], ["O", 0.0466, 0.155, 0.8731], ["Si", 0.2054, 0.4515, 0.942], ["O", 0.0138, 0.5162, 0.6189], ["O", 0.3538, 0.0386, 0.6641], ["O", 0.9495, 0.2722, 0.7526], ["O", 0.841, 0.2196, 0.9567], ["Si", 0.6536, 0.1156, 0.8755], ["Sn", 0.7214, 0.5027, 0.9348], ["N", 0.5967, 0.3339, 0.6647], ["O", 0.7047, 0.9877, 0.8005], ["O", 0.3457, 0.2515, 0.8665], ["Si", 0.403, 0.9453, 0.6833], ["O", 0.4641, 0.9783, 0.7987], ["O", 0.9901, 0.587, 0.7097], ["O", 0.7936, 0.8105, 0.7109], ["O", 0.372, 0.1537, 0.8107], ["Sn", 0.6199, 0.9285, 0.639], ["O", 0.9747, 0.4973, 0.9658], ["O", 0.3035, 0.5986, 0.7208], ["O", 0.1971, 0.7762, 0.8024], ["N", 0.5317, 0.6557, 0.8533], ["O", 0.6544, 0.365, 0.9648], ["O", 0.7211, 0.5416, 0.7217], ["O", 0.3292, 0.705, 0.8736], ["Sn", 0.1773, 0.6347, 0.699], ["Sn", 0.0956, 0.8004, 0.8338], ["Si", 0.2525, 0.7953, 0.879], ["O", 0.0776, 0.2582, 0.7089], ["Si", 0.2069, 0.0963, 0.8039], ["O", 0.8457, 0.6507, 0.6152], ["O", 0.8371, 0.6013, 0.6667], ["Si", 0.4341, 0.7126, 0.7396], ["O", 0.2395, 0.4695, 0.8473], ["O", 0.5402, 0.0696, 0.7001], ["Sn", 0.6464, 0.7405, 0.8866], ["O", 0.898, 0.6727, 0.8267], ["Si", 0.6603, 0.1008, 0.7233], ["O", 0.3724, 0.7731, 0.7631], ["Sn", 0.6218, 0.863, 0.833], ["O", 0.987, 0.0566, 0.7455], ["Si", 0.114, 0.2681, 0.6766], ["O", 0.9623, 0.1727, 0.6612], ["O", 0.3013, 0.9366, 0.8597], ["Sn", 0.5042, 0.1793, 0.6369], ["Si", 0.9782, 0.1727, 0.6282], ["O", 0.3298, 0.1516, 0.6175], ["Sn", 0.5917, 0.3417, 0.7053], ["O", 0.7081, 0.2296, 0.791], ["Sn", 0.5497, 0.4924, 0.7496], ["O", 0.0664, 0.4196, 0.925], ["O", 0.2921, 0.6116, 0.6183], ["Sn", 0.8337, 0.3523, 0.7619], ["O", 0.1179, 0.9858, 0.8286], ["O", 0.4582, 0.4566, 0.9641], ["O", 0.8576, 0.0163, 0.9135], ["O", 0.2051, 0.1956, 0.6677], ["Si", 0.6223, 0.0601, 0.7867], ["O", 0.0196, 0.0484, 0.6189], ["O", 0.4535, 0.8671, 0.6626], ["O", 0.7464, 0.8893, 0.9611], ["Sn", 0.2011, 0.2777, 0.849], ["Si", 0.4011, 0.3634, 0.9363], ["N", 0.1054, 0.3325, 0.6178], ["Si", 0.7145, 0.8932, 0.7033], ["O", 0.8934, 0.8247, 0.7745], ["O", 0.6395, 0.8047, 0.6144], ["O", 0.1624, 0.0231, 0.7741], ["O", 0.7598, 0.6922, 0.9124], ["O", 0.1543, 0.3402, 0.9663], ["Si", 0.1727, 0.0294, 0.9463], ["O", 0.5035, 0.6366, 0.7567], ["O", 0.0918, 0.7078, 0.8688], ["Sn", 0.8855, 0.8618, 0.9368], ["O", 0.7223, 0.2749, 0.7259], ["Si", 0.3661, 0.6297, 0.8476], ["O", 0.5317, 0.0303, 0.6172], ["O", 0.2223, 0.9404, 0.965], ["O", 0.1485, 0.8578, 0.6179], ["O", 0.6632, 0.3334, 0.614], ["Sn", 0.8422, 0.6407, 0.7887], ["Si", 0.0217, 0.9374, 0.7551], ["Sn", 0.1688, 0.0262, 0.6459], ["O", 0.177, 0.2248, 0.8097], ["O", 0.6026, 0.0407, 0.7534], ["O", 0.2708, 0.8294, 0.9119], ["O", 0.6044, 0.2245, 0.8648], ["Si", 0.9223, 0.386, 0.9412], ["O", 0.1463, 0.6311, 0.658], ["Si", 0.1526, 0.4981, 0.635], ["O", 0.8215, 0.1709, 0.8742], ["Sn", 0.4006, 0.8061, 0.9346], ["O", 0.3008, 0.1917, 0.9431], ["N", 0.5242, 0.9592, 0.9608], ["Sn", 0.7027, 0.0254, 0.9367], ["Sn", 0.6806, 0.5027, 0.638], ["O", 0.2843, 0.841, 0.7035], ["O", 0.8298, 0.4185, 0.92], ["O", 0.5683, 0.9798, 0.8563], ["Sn", 0.0128, 0.6884, 0.6411], ["O", 0.3069, 0.4247, 0.9218], ["N", 0.7837, 0.9074, 0.8629], ["Sn", 0.9043, 0.7129, 0.7046], ["O", 0.6147, 0.0835, 0.9081], ["O", 0.8192, 0.1195, 0.6163], ["Si", 0.8828, 0.0644, 0.8788], ["O", 0.5657, 0.8091, 0.9171], ["O", 0.5232, 0.4968, 0.6186], ["Si", 0.3543, 0.8084, 0.7954], ["O", 0.0454, 0.8541, 0.7305], ["O", 0.7139, 0.8999, 0.6699], ["O", 0.535, 0.4066, 0.9168], ["N", 0.4398, 0.3077, 0.7313], ["O", 0.8417, 0.6811, 0.9605], ["O", 0.2952, 0.6188, 0.9565], ["N", 0.789, 0.0661, 0.7151], ["Si", 0.9519, 0.1633, 0.7304], ["O", 0.6483, 0.5009, 0.7837], ["O", 0.0777, 0.9408, 0.9201], ["O", 0.1709, 0.4332, 0.667]]}, "structure_after_r2scan": {"lattice_angstrom": [[9.567, 5.524, 0.0], [-9.567, 5.524, 0.0], [0.0, 0.0, 48.451]], "sites_fractional": [["Ga", 0.9956, 0.4965, 0.5795], ["Ga", 0.1643, 0.8344, 0.5796], ["Ga", 0.9977, 0.0005, 0.5792], ["Ga", 0.1611, 0.335, 0.5811], ["Ga", 0.326, 0.6573, 0.5818], ["Ga", 0.3295, 0.1663, 0.5789], ["Ga", 0.5005, 0.4989, 0.5814], ["Ga", 0.6613, 0.827, 0.5776], ["Ga", 0.4984, 0.9985, 0.5783], ["Ga", 0.6646, 0.3318, 0.5767], ["Ga", 0.8311, 0.6644, 0.5777], ["Ga", 0.8269, 0.161, 0.5778], ["N", 0.1635, 0.6664, 0.5668], ["N", 0.3316, 0.9994, 0.5663], ["N", 0.164, 0.168, 0.5666], ["N", 0.3322, 0.4958, 0.5669], ["N", 0.4908, 0.8279, 0.5665], ["N", 0.4957, 0.3306, 0.5657], ["N", 0.6645, 0.6622, 0.5653], ["N", 0.8305, 0.9957, 0.5653], ["N", 0.6638, 0.1636, 0.565], ["N", 0.8323, 0.4982, 0.5651], ["N", 0.9977, 0.8347, 0.5661], ["N", 0.9926, 0.3304, 0.5652], ["Ga", 0.1668, 0.6668, 0.5263], ["Ga", 0.3331, 0.9999, 0.5257], ["Ga", 0.1665, 0.1678, 0.526], ["Ga", 0.3335, 0.4993, 0.5266], ["Ga", 0.4976, 0.8318, 0.526], ["Ga", 0.4988, 0.3336, 0.5256], ["Ga", 0.6659, 0.6653, 0.5255], ["Ga", 0.8334, 0.9994, 0.5253], ["Ga", 0.6668, 0.1663, 0.525], ["Ga", 0.8342, 0.5, 0.5252], ["Ga", 0.9998, 0.8339, 0.5257], ["Ga", 0.9994, 0.3334, 0.5255], ["N", 0.0, 0.5, 0.5123], ["N", 0.1667, 0.8333, 0.5123], ["N", 0.0, 0.0, 0.5123], ["N", 0.1667, 0.3333, 0.5123], ["N", 0.3333, 0.6667, 0.5123], ["N", 0.3333, 0.1667, 0.5123], ["N", 0.5, 0.5, 0.5123], ["N", 0.6667, 0.8333, 0.5123], ["N", 0.5, 0.0, 0.5123], ["N", 0.6667, 0.3333, 0.5123], ["N", 0.8333, 0.6667, 0.5123], ["N", 0.8333, 0.1667, 0.5123], ["Ga", 0.0, 0.5, 0.4719], ["Ga", 0.1667, 0.8333, 0.4719], ["Ga", 0.0, 0.0, 0.4719], ["Ga", 0.1667, 0.3333, 0.4719], ["Ga", 0.3333, 0.6667, 0.4719], ["Ga", 0.3333, 0.1667, 0.4719], ["Ga", 0.5, 0.5, 0.4719], ["Ga", 0.6667, 0.8333, 0.4719], ["Ga", 0.5, 0.0, 0.4719], ["Ga", 0.6667, 0.3333, 0.4719], ["Ga", 0.8333, 0.6667, 0.4719], ["Ga", 0.8333, 0.1667, 0.4719], ["N", 0.1667, 0.6667, 0.4587], ["N", 0.3333, 1.0, 0.4587], ["N", 0.1667, 0.1667, 0.4587], ["N", 0.3333, 0.5, 0.4587], ["N", 0.5, 0.8333, 0.4587], ["N", 0.5, 0.3333, 0.4587], ["N", 0.6667, 0.6667, 0.4587], ["N", 0.8333, 1.0, 0.4587], ["N", 0.6667, 0.1667, 0.4587], ["N", 0.8333, 0.5, 0.4587], ["N", 0.0, 0.8333, 0.4587], ["N", 1.0, 0.3333, 0.4587], ["Ga", 0.1667, 0.6667, 0.4183], ["Ga", 0.3333, 1.0, 0.4183], ["Ga", 0.1667, 0.1667, 0.4183], ["Ga", 0.3333, 0.5, 0.4183], ["Ga", 0.5, 0.8333, 0.4183], ["Ga", 0.5, 0.3333, 0.4183], ["Ga", 0.6667, 0.6667, 0.4183], ["Ga", 0.8333, 1.0, 0.4183], ["Ga", 0.6667, 0.1667, 0.4183], ["Ga", 0.8333, 0.5, 0.4183], ["Ga", 0.0, 0.8333, 0.4183], ["Ga", 1.0, 0.3333, 0.4183], ["N", 0.0, 0.5, 0.4051], ["N", 0.1667, 0.8333, 0.4051], ["N", 0.0, 0.0, 0.4051], ["N", 0.1667, 0.3333, 0.4051], ["N", 0.3333, 0.6667, 0.4051], ["N", 0.3333, 0.1667, 0.4051], ["N", 0.5, 0.5, 0.4051], ["N", 0.6667, 0.8333, 0.4051], ["N", 0.5, 0.0, 0.4051], ["N", 0.6667, 0.3333, 0.4051], ["N", 0.8333, 0.6667, 0.4051], ["N", 0.8333, 0.1667, 0.4051], ["Ga", 0.0, 0.5, 0.3647], ["Ga", 0.1667, 0.8333, 0.3647], ["Ga", 0.0, 0.0, 0.3647], ["Ga", 0.1667, 0.3333, 0.3647], ["Ga", 0.3333, 0.6667, 0.3647], ["Ga", 0.3333, 0.1667, 0.3647], ["Ga", 0.5, 0.5, 0.3647], ["Ga", 0.6667, 0.8333, 0.3647], ["Ga", 0.5, 0.0, 0.3647], ["Ga", 0.6667, 0.3333, 0.3647], ["Ga", 0.8333, 0.6667, 0.3647], ["Ga", 0.8333, 0.1667, 0.3647], ["N", 0.1667, 0.6667, 0.3515], ["N", 0.3333, 1.0, 0.3515], ["N", 0.1667, 0.1667, 0.3515], ["N", 0.3333, 0.5, 0.3515], ["N", 0.5, 0.8333, 0.3515], ["N", 0.5, 0.3333, 0.3515], ["N", 0.6667, 0.6667, 0.3515], ["N", 0.8333, 1.0, 0.3515], ["N", 0.6667, 0.1667, 0.3515], ["N", 0.8333, 0.5, 0.3515], ["N", 0.0, 0.8333, 0.3515], ["N", 1.0, 0.3333, 0.3515], ["H", 0.3333, 1.0, 0.3304], ["H", 0.1667, 0.1667, 0.3304], ["H", 0.3333, 0.5, 0.3304], ["H", 0.5, 0.8333, 0.3304], ["H", 0.6667, 0.6667, 0.3304], ["H", 0.6667, 0.1667, 0.3304], ["H", 0.8333, 0.5, 0.3304], ["H", 0.0, 0.8333, 0.3304], ["H", 1.0, 0.3333, 0.3304], ["Ga", 0.0005, 0.5034, 0.0019], ["Ga", 0.1732, 0.8461, 0.9989], ["Ga", 0.0039, 0.0048, 0.0014], ["Ga", 0.1688, 0.3352, 0.0028], ["Ga", 0.3325, 0.6612, 0.999], ["Ga", 0.34, 0.1684, 0.0053], ["Ga", 0.4987, 0.4956, 0.9999], ["Ga", 0.6758, 0.8391, 0.9978], ["Ga", 0.5055, 0.9964, 0.9968], ["Ga", 0.6708, 0.3389, 0.0004], ["Ga", 0.8365, 0.6666, 0.9991], ["Ga", 0.8402, 0.1796, 0.9976], ["N", 0.1723, 0.6752, 0.0114], ["N", 0.3445, 0.0034, 0.0138], ["N", 0.1724, 0.1685, 0.0143], ["N", 0.3359, 0.5023, 0.014], ["N", 0.5027, 0.8273, 0.012], ["N", 0.5027, 0.3347, 0.0149], ["N", 0.6681, 0.6677, 0.0114], ["N", 0.8385, 0.0103, 0.0123], ["N", 0.6691, 0.1672, 0.0115], ["N", 0.8355, 0.5048, 0.0147], ["N", 0.0023, 0.8354, 0.013], ["N", 0.0012, 0.3363, 0.0144], ["Ga", 0.1681, 0.6684, 0.0529], ["Ga", 0.3355, 0.9993, 0.054], ["Ga", 0.1668, 0.1668, 0.0546], ["Ga", 0.3344, 0.5014, 0.0539], ["Ga", 0.5005, 0.8322, 0.0526], ["Ga", 0.5014, 0.3345, 0.0546], ["Ga", 0.6671, 0.6674, 0.0525], ["Ga", 0.8333, 0.002, 0.053], ["Ga", 0.6668, 0.1661, 0.0524], ["Ga", 0.8332, 0.501, 0.054], ["Ga", 0.9999, 0.8325, 0.0533], ["Ga", 0.9985, 0.3327, 0.054], ["N", 0.0, 0.5, 0.0668], ["N", 0.1667, 0.8333, 0.0668], ["N", 0.0, 0.0, 0.0668], ["N", 0.1667, 0.3333, 0.0668], ["N", 0.3333, 0.6667, 0.0668], ["N", 0.3333, 0.1667, 0.0668], ["N", 0.5, 0.5, 0.0668], ["N", 0.6667, 0.8333, 0.0668], ["N", 0.5, 0.0, 0.0668], ["N", 0.6667, 0.3333, 0.0668], ["N", 0.8333, 0.6667, 0.0668], ["N", 0.8333, 0.1667, 0.0668], ["Ga", 0.0, 0.5, 0.1072], ["Ga", 0.1667, 0.8333, 0.1072], ["Ga", 0.0, 0.0, 0.1072], ["Ga", 0.1667, 0.3333, 0.1072], ["Ga", 0.3333, 0.6667, 0.1072], ["Ga", 0.3333, 0.1667, 0.1072], ["Ga", 0.5, 0.5, 0.1072], ["Ga", 0.6667, 0.8333, 0.1072], ["Ga", 0.5, 0.0, 0.1072], ["Ga", 0.6667, 0.3333, 0.1072], ["Ga", 0.8333, 0.6667, 0.1072], ["Ga", 0.8333, 0.1667, 0.1072], ["N", 0.1667, 0.6667, 0.1204], ["N", 0.3333, 1.0, 0.1204], ["N", 0.1667, 0.1667, 0.1204], ["N", 0.3333, 0.5, 0.1204], ["N", 0.5, 0.8333, 0.1204], ["N", 0.5, 0.3333, 0.1204], ["N", 0.6667, 0.6667, 0.1204], ["N", 0.8333, 1.0, 0.1204], ["N", 0.6667, 0.1667, 0.1204], ["N", 0.8333, 0.5, 0.1204], ["N", 0.0, 0.8333, 0.1204], ["N", 1.0, 0.3333, 0.1204], ["Ga", 0.1667, 0.6667, 0.1608], ["Ga", 0.3333, 1.0, 0.1608], ["Ga", 0.1667, 0.1667, 0.1608], ["Ga", 0.3333, 0.5, 0.1608], ["Ga", 0.5, 0.8333, 0.1608], ["Ga", 0.5, 0.3333, 0.1608], ["Ga", 0.6667, 0.6667, 0.1608], ["Ga", 0.8333, 1.0, 0.1608], ["Ga", 0.6667, 0.1667, 0.1608], ["Ga", 0.8333, 0.5, 0.1608], ["Ga", 0.0, 0.8333, 0.1608], ["Ga", 1.0, 0.3333, 0.1608], ["N", 0.0, 0.5, 0.174], ["N", 0.1667, 0.8333, 0.174], ["N", 0.0, 0.0, 0.174], ["N", 0.1667, 0.3333, 0.174], ["N", 0.3333, 0.6667, 0.174], ["N", 0.3333, 0.1667, 0.174], ["N", 0.5, 0.5, 0.174], ["N", 0.6667, 0.8333, 0.174], ["N", 0.5, 0.0, 0.174], ["N", 0.6667, 0.3333, 0.174], ["N", 0.8333, 0.6667, 0.174], ["N", 0.8333, 0.1667, 0.174], ["Ga", 0.0, 0.5, 0.2144], ["Ga", 0.1667, 0.8333, 0.2144], ["Ga", 0.0, 0.0, 0.2144], ["Ga", 0.1667, 0.3333, 0.2144], ["Ga", 0.3333, 0.6667, 0.2144], ["Ga", 0.3333, 0.1667, 0.2144], ["Ga", 0.5, 0.5, 0.2144], ["Ga", 0.6667, 0.8333, 0.2144], ["Ga", 0.5, 0.0, 0.2144], ["Ga", 0.6667, 0.3333, 0.2144], ["Ga", 0.8333, 0.6667, 0.2144], ["Ga", 0.8333, 0.1667, 0.2144], ["N", 0.1667, 0.6667, 0.2276], ["N", 0.3333, 1.0, 0.2276], ["N", 0.1667, 0.1667, 0.2276], ["N", 0.3333, 0.5, 0.2276], ["N", 0.5, 0.8333, 0.2276], ["N", 0.5, 0.3333, 0.2276], ["N", 0.6667, 0.6667, 0.2276], ["N", 0.8333, 1.0, 0.2276], ["N", 0.6667, 0.1667, 0.2276], ["N", 0.8333, 0.5, 0.2276], ["N", 0.0, 0.8333, 0.2276], ["N", 1.0, 0.3333, 0.2276], ["H", 0.3333, 1.0, 0.2487], ["H", 0.1667, 0.1667, 0.2487], ["H", 0.3333, 0.5, 0.2487], ["H", 0.5, 0.8333, 0.2487], ["H", 0.6667, 0.6667, 0.2487], ["H", 0.6667, 0.1667, 0.2487], ["H", 0.8333, 0.5, 0.2487], ["H", 0.0, 0.8333, 0.2487], ["H", 1.0, 0.3333, 0.2487], ["O", 0.0382, 0.8454, 0.6665], ["O", 0.5457, 0.8081, 0.7173], ["N", 0.404, 0.7071, 0.8186], ["O", 0.0342, 0.0132, 0.9639], ["O", 0.9172, 0.5215, 0.7712], ["Sn", 0.4102, 0.1111, 0.8469], ["O", 0.042, 0.1338, 0.8726], ["Si", 0.2027, 0.4426, 0.9419], ["O", 0.0083, 0.511, 0.6183], ["O", 0.3466, 0.0285, 0.6643], ["O", 0.9397, 0.2479, 0.7539], ["O", 0.8391, 0.2128, 0.9562], ["Si", 0.6495, 0.0967, 0.8742], ["Sn", 0.7192, 0.4951, 0.9347], ["N", 0.582, 0.3246, 0.6654], ["O", 0.6967, 0.9653, 0.8007], ["O", 0.3388, 0.2208, 0.8654], ["Si", 0.3939, 0.932, 0.6832], ["O", 0.4554, 0.9537, 0.7997], ["O", 0.9797, 0.5646, 0.709], ["O", 0.7767, 0.7848, 0.7103], ["O", 0.3616, 0.1312, 0.8092], ["Sn", 0.6195, 0.9237, 0.639], ["O", 0.9742, 0.4907, 0.9655], ["O", 0.2943, 0.5817, 0.7199], ["O", 0.1883, 0.7475, 0.8023], ["N", 0.5244, 0.6329, 0.8542], ["O", 0.6553, 0.3574, 0.9646], ["O", 0.7081, 0.5162, 0.7227], ["O", 0.3151, 0.6758, 0.8731], ["Sn", 0.1671, 0.6153, 0.698], ["Sn", 0.0853, 0.7721, 0.833], ["Si", 0.2432, 0.7703, 0.8781], ["O", 0.067, 0.2471, 0.7091], ["Si", 0.195, 0.0696, 0.803], ["O", 0.8383, 0.6426, 0.6155], ["O", 0.8316, 0.5907, 0.6667], ["Si", 0.4251, 0.6939, 0.7388], ["O", 0.2355, 0.4424, 0.8464], ["O", 0.529, 0.0554, 0.7011], ["Sn", 0.6384, 0.7236, 0.8868], ["O", 0.8872, 0.6475, 0.8261], ["Si", 0.6501, 0.0807, 0.7239], ["O", 0.365, 0.7525, 0.763], ["Sn", 0.6136, 0.8393, 0.8331], ["O", 0.9813, 0.0359, 0.7436], ["Si", 0.1052, 0.2605, 0.6768], ["O", 0.955, 0.1661, 0.661], ["O", 0.2947, 0.9099, 0.8583], ["Sn", 0.4989, 0.1706, 0.6374], ["Si", 0.9746, 0.1676, 0.6282], ["O", 0.3261, 0.1452, 0.6178], ["Sn", 0.5782, 0.3147, 0.7063], ["O", 0.6976, 0.2065, 0.7921], ["Sn", 0.5358, 0.4683, 0.7501], ["O", 0.0643, 0.4112, 0.9247], ["O", 0.2869, 0.6052, 0.618], ["Sn", 0.8238, 0.3274, 0.763], ["O", 0.1081, 0.9571, 0.8275], ["O", 0.4587, 0.4511, 0.9641], ["O", 0.853, 0.0033, 0.913], ["O", 0.1977, 0.1901, 0.6674], ["Si", 0.613, 0.0373, 0.7872], ["O", 0.0166, 0.0446, 0.6186], ["O", 0.4516, 0.8618, 0.662], ["O", 0.7449, 0.8838, 0.9611], ["Sn", 0.1967, 0.2513, 0.8482], ["Si", 0.3994, 0.3549, 0.9365], ["N", 0.1014, 0.3283, 0.618], ["Si", 0.7044, 0.8747, 0.7031], ["O", 0.8824, 0.8049, 0.774], ["O", 0.6342, 0.7991, 0.6141], ["O", 0.1525, 0.9996, 0.7729], ["O", 0.7555, 0.6816, 0.9128], ["O", 0.1515, 0.3323, 0.9663], ["Si", 0.17, 0.02, 0.9461], ["O", 0.4955, 0.6173, 0.7549], ["O", 0.0812, 0.6855, 0.8688], ["Sn", 0.8825, 0.8543, 0.9365], ["O", 0.7146, 0.2548, 0.7267], ["Si", 0.3589, 0.6041, 0.8475], ["O", 0.5304, 0.0263, 0.6173], ["O", 0.2176, 0.9268, 0.9641], ["O", 0.1437, 0.8524, 0.6174], ["O", 0.6584, 0.3272, 0.6146], ["Sn", 0.8282, 0.6202, 0.7883], ["Si", 0.0112, 0.9153, 0.7543], ["Sn", 0.1636, 0.0198, 0.6459], ["O", 0.1617, 0.1955, 0.8093], ["O", 0.5928, 0.0198, 0.754], ["O", 0.2634, 0.8089, 0.9109], ["O", 0.6001, 0.201, 0.8612], ["Si", 0.9208, 0.3795, 0.9409], ["O", 0.1414, 0.6273, 0.6572], ["Si", 0.1453, 0.494, 0.6346], ["O", 0.8165, 0.1496, 0.8724], ["Sn", 0.3963, 0.7968, 0.9344], ["O", 0.3, 0.1833, 0.9443], ["N", 0.5204, 0.9529, 0.96], ["Sn", 0.6995, 0.0168, 0.936], ["Sn", 0.6729, 0.4933, 0.6387], ["O", 0.2741, 0.8223, 0.7024], ["O", 0.8292, 0.4136, 0.9196], ["O", 0.5603, 0.9522, 0.8577], ["Sn", 0.007, 0.6846, 0.6409], ["O", 0.3038, 0.4139, 0.922], ["N", 0.7786, 0.8853, 0.8627], ["Sn", 0.8871, 0.6854, 0.7056], ["O", 0.6161, 0.0785, 0.9073], ["O", 0.8154, 0.1139, 0.6162], ["Si", 0.8777, 0.044, 0.8779], ["O", 0.5616, 0.7996, 0.9172], ["O", 0.5194, 0.4913, 0.6186], ["Si", 0.3468, 0.783, 0.7955], ["O", 0.0319, 0.8282, 0.73], ["O", 0.7092, 0.8874, 0.6697], ["O", 0.5322, 0.3961, 0.9169], ["N", 0.4256, 0.2831, 0.7321], ["O", 0.8407, 0.6761, 0.9605], ["O", 0.2929, 0.6099, 0.9564], ["N", 0.7792, 0.0473, 0.7152], ["Si", 0.9428, 0.1444, 0.7303], ["O", 0.6309, 0.4896, 0.7854], ["O", 0.0748, 0.9338, 0.9198], ["O", 0.1584, 0.4267, 0.6675]]}, "definitions": "The barrier for holes is the channel's valence edge less the insulator's, and that for electrons is the insulator's conduction edge less the channel's. By our own rule, the glass's valence edge passes over one filled level for every 20 anions, which in oxides usually puts it 0.2 to 0.7 eV under the highest, and with nitrogen can put it further. Its conduction edge passes over up to as many empty levels that are spread over fewer than ten atoms.", "run_times": ["r²SCAN and HSE06 on the channel's crystal (4 atoms): 11 s on 16 vCPUs (Intel Xeon).", "melt, quench and vibrations of the glass with PET-MAD, 6 runs (116 atoms): 1,373 to 2,577 s each on 4 vCPUs (AMD EPYC, Intel Xeon).", "r²SCAN relaxation of the glass in the DFT code, 6 runs (116 atoms): 417 to 807 s each on 16 vCPUs (AMD EPYC, Intel Xeon).", "levels of the glass in the DFT code, once with HSE06 and twice with dielectric-dependent PBE0, 6 runs (116 atoms): 296 to 894 s each on 16 vCPUs (AMD EPYC, Intel Xeon).", "melt and quench of the insulator on the channel with PET-MAD, 10 runs (293 atoms): 794 to 1,781 s each on 16 vCPUs (AMD EPYC, Intel Xeon).", "r²SCAN relaxation of the stack in the DFT code, 10 runs (383 atoms): 383 to 1,593 s each on 16 vCPUs (AMD EPYC, Intel Xeon)."]}